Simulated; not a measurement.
{"formula": "CaCl2·H2O", "space_group": "Pnma", "property": "spin–orbit splittings at the band edges", "method": {"name": "r²SCAN with spin–orbit coupling", "program": "dft", "known_error": "In our tests on 11 semiconductors with no atom heavier than tellurium, r²SCAN's split-off energies were typically 5% under the measured ones (in Carrier and Wei, arXiv:cond-mat/0403409), while its gaps are usually too narrow, and its spin splittings have had only one test against measurement (Sakano et al., arXiv:1205.3005)."}, "notes": ["The bands, and so the gap, were made self-consistent with spin–orbit coupling, with no atom moved.", "The crystal has an inversion, which with time reversal keeps every level twofold, so no band's spins are split.", "The remaining notes are on the crystal's structure and ground state.", "The gap in r²SCAN+rVV10 is typically 20 to 30% too narrow, by our tests."], "values": {"r²SCAN_gap_without_the_coupling_eV": 5.81, "r²SCAN_gap_with_the_coupling_eV": 5.8, "valence_top_at": "Γ", "conduction_bottom_at": "Γ", "valence_spin_splitting_meV": 0, "valence_spin_splitting_coefficient_α_eV_Å": 0, "conduction_spin_splitting_meV": 0, "conduction_spin_splitting_coefficient_α_eV_Å": 0}, "structure": {"cell": {"a": 10.719, "b": 3.79, "c": 8.812}, "sites": [["Ca", "4c", 0.1754, 0.25, 0.1082], ["O", "4c", 0.1756, 0.25, 0.6048], ["H", "4c", 0.1117, 0.25, 0.6836], ["H", "4c", 0.1291, 0.25, 0.5101], ["Cl", "4c", 0.3869, 0.25, 0.8304], ["Cl", "4c", 0.3986, 0.25, 0.3913]], "relaxed_in": "r²SCAN+rVV10", "starting_structure": "a guess, made by putting other elements into another crystal's structure, and relaxing or resizing it with learned potentials"}, "ground_state": {"method": "r²SCAN+rVV10", "program": "dft", "energy_above_hull_meV_per_atom": 0, "magnetic_order": "none"}, "notes_on_the_results": {"notes": ["Without the coupling, neither edge is a threefold level that lies clear of the other bands, so no split-off energy is given."]}, "run_times": {"this_property": ["r²SCAN single point (24 atoms, 36 k-points): 7 s on 4 vCPUs (Intel Xeon).", "r²SCAN single point (24 atoms, 120 k-points): 11 s on 16 vCPUs (Intel Xeon).", "r²SCAN single point with band energies (24 atoms, 36 k-points, bands at 66 k-points): 9 s on 16 vCPUs (AMD EPYC).", "r²SCAN single point with band energies (24 atoms, 36 k-points, bands at 4 k-points): 9 s on 4 vCPUs (Intel Xeon).", "r²SCAN+SOC single point with band energies (24 atoms, 36 k-points, with a search for the band edges over many further k-points): 20 s on 16 vCPUs (Intel Xeon).", "Together these used 12 vCPU-minutes."]}}